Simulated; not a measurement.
{"formula": "EuCuTeF", "space_group": "P4/nmm", "property": "band gap", "method": {"name": "HSE06, without phonons or spin–orbit coupling, but for the values that name the coupling", "program": "our DFT code", "known_error": "In our tests on three rock-salt chalcogenides of divalent europium, HSE06's gap was 1 to 1.5 eV narrower than the measured one, and we have no test on its other compounds."}, "notes": ["With divalent europium this gap depends on the code: VASP's is usually about 0.3 eV narrower than our DFT code's.", "That is with the moments along c, and is only an estimate, since a magnet's band edges may be other states in the two methods.", "The remaining notes are on the crystal's structure and ground state.", "r²SCAN can make the volume of a compound of divalent Eu 5% too small.", "r²SCAN puts europium's filled 4f states too high, so the real gap may be much wider than r²SCAN's.", "r²SCAN can choose the wrong magnetic order, or give one to a crystal that really has none."], "caution": "The crystal's structure or ground state is in some doubt; see the notes after the results.", "values": {"band_gap_eV": 2.24, "gap_type": "direct", "valence_top_at": "Γ", "conduction_bottom_at": "Γ", "least_direct_gap_eV": 2.24, "band_gap_with_spin_orbit_eV": 1.98}, "structure": {"origin_choice": 2, "cell": {"a": 4.205, "c": 9.148}, "sites": [["Eu", "2c", 0.25, 0.25, 0.3493], ["Cu", "2a", 0.75, 0.25, 0], ["Te", "2c", 0.25, 0.25, 0.8232], ["F", "2b", 0.75, 0.25, 0.5]], "relaxed_in": "r²SCAN", "starting_structure": "a calculated one from the Materials Project"}, "ground_state": {"method": "r²SCAN", "program": "our DFT code", "energy_above_hull_meV_per_atom": 37, "band_gap_eV": 0.88, "band_gap_with_spin_orbit_eV": 0.61, "magnetic_order": "ferromagnetic", "kind_of_order_is_decided_in_this_method": false}, "notes_on_the_results": {"notes": ["Both edges belong to the majority spin.", "The valence bands are as high at Z, to within 0.01 eV.", "The gap with spin–orbit coupling is HSE06's, less the 0.26 eV that the coupling takes from the gap in r²SCAN on this structure.", "The remaining notes are on the crystal's structure and ground state.", "Going by its formulas, the lowest mixture of competing phases holds more trivalent Eu than the crystal does. r²SCAN binds that ion too weakly, and so puts the crystal too low against that mixture.", "The magnetic order is undecided, since the lowest states are too close to rank with confidence.", "The gap depends on the order: in r²SCAN and on the same k-points, another state, with opposed spins and no net moment, has a gap that is 0.06 eV wider."]}, "run_times": {"this_property": ["Our DFT code, HSE06 single point with band energies, 2 runs (8 atoms, 75 k-points, spin-polarised): 28 s (bands at 1 k-point) and 45 s (bands at 9 k-points) on 16 vCPUs (AMD EPYC)."]}}